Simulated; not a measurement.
{"formula": "Cu2Ag2Zn3", "space_group": "C2/m", "property": "orbital make-up of the electronic states", "method": {"name": "r²SCAN, with Löwdin's projections of the states", "program": "our DFT code", "known_error": "In our tests on 61 crystals, our DFT code and VASP agreed within 0.05 eV on a centre and 1 point on a share nine times in ten, but another choice of orbitals often changes a share by 10 to 60% of itself, and typically moves a centre by 0.1 eV, or by 0.3 for an early metal's d and 0.7 for a metal's p."}, "notes": ["Our DFT code projects the states on free atoms' orbitals, made orthogonal by Löwdin's method, and our own script averages over energy, so counts and shares are approximate.", "A shell's centre is the mean energy of the middle 80% of its filled states, over all its element's atoms, and its marks are the means around their 10% and 90% points. Its count includes its share of the bonds, so a formally empty shell has one too.", "In our tests against measurement (in arXiv:1505.05245 and arXiv:2007.11150), r²SCAN put the d states of Zn and Cd 1.6 to 3.2 eV too high.", "Energies are from the Fermi level, and states are counted down to −12 eV, or −17 for Zn 3d. A shell may have gaps between its marks, so its centre is a mean and needn't be a level. Weight in a distant band can pull a mark far out, and the centre too.", "Densities of states are of both spins, and are converged to about 5%, except beside narrow peaks and in dips. Those at the Fermi level are averaged over about 0.1 eV, so beside a steep edge they take in its tail."], "caution": "Some of these results are doubtful; see the notes after them.", "values": {"filled_shells": {"Cu 3d": {"electrons_per_atom": 9.8, "centre_eV": -3.11, "lower_mark_eV": -4.3, "upper_mark_eV": -2.4}, "Ag 4d": {"electrons_per_atom": 9.8, "centre_eV": -5.54, "lower_mark_eV": -7.0, "upper_mark_eV": -4.1}, "Zn 3d": {"electrons_per_atom": 10.0, "centre_eV": -7.83, "lower_mark_eV": -8.2, "upper_mark_eV": -7.0}}, "states_at_the_fermi_level_per_eV_per_atom": 0.26, "mean_states_per_eV_per_atom_in_ranges_from_the_fermi_level": {"−1.5 to 0 eV": 0.28, "−0.3 to 0 eV": 0.24, "0 to 0.3 eV": 0.26, "0 to 1.5 eV": 0.23}, "shares_at_the_fermi_level_percent": {"Cu 3d": 8, "Ag 4d": 5, "Zn 3d": 1, "the rest": 87}, "states_at_the_fermi_level_per_eV_per_atom_of_its_element": {"Cu 3d": 0.074, "Ag 4d": 0.042, "Zn 3d": 0.005}}, "structure": {"cell": {"a": 8.461, "b": 3.907, "c": 6.03, "beta": 97.91}, "sites": [["Cu", "4i", 0.1322, 0, 0.4241], ["Ag", "4i", 0.2923, 0, 0.8469], ["Zn", "2a", 0, 0, 0], ["Zn", "4i", 0.4184, 0, 0.3077]], "relaxed_in": "r²SCAN", "starting_structure": "a calculated one from the Alexandria database"}, "ground_state": {"method": "r²SCAN", "program": "our DFT code", "energy_above_hull_meV_per_atom": 66, "magnetic_order": "none"}, "notes_on_the_results": {"notes": ["Within 1.5 eV of the Fermi level the density of states, per eV and atom and averaged over about 0.1 eV, is highest (0.34) at the lower end of that range. Within 1.5 eV of the Fermi level it is lowest (0.19) at +1.40 eV.", "The rest of the states lies in shells that aren't named, such as most elements' outer s, or in no orbital, as between the atoms. At the Fermi level it is so large that the named shells are a poor description. Most metals' empty p shells aren't projected on, so their neighbours' counts and shares take in part of that weight."]}, "run_times": {"this_property": ["Our DFT code, r²SCAN single point with density of states (7 atoms, 600 k-points, 3,971-point k-mesh for the density of states): 47 s on 16 vCPUs (Intel Xeon)."]}}